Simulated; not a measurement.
{"formula": "La4Co3RuO12", "space_group": "P-1", "property": "electric field gradients and quadrupole couplings", "method": {"name": "r²SCAN+U (U = 2.3 eV on Co)", "program": "dft", "known_error": "In our tests on 74 crystals, none a known magnet or with a U, 83 quadrupole couplings lay typically 10% from the measured ones, but small ones can be far off, and in four salts with nearly degenerate d orbitals Fe's Mössbauer splittings were mostly 1.6 to 3 times too large."}, "notes": ["The gradients are for atoms at rest. Vzz is the tensor's principal value of largest size. A coupling is the size of eQVzz/h, for the isotope's tabulated quadrupole moment Q (Stone, IAEA, INDC(NDS)-0833, 2021). A site's number counts its element's sites in the structure's order.", "The gradients are those of the magnetic state, whose order, uneven filling of the orbitals or slight distortion can give a site a gradient or an asymmetry that the structure's symmetry forbids. Where it makes a site's atoms differ, the largest is given. An NQR line leaves out the hyperfine field of that order, which would split it.", "The remaining notes are on the crystal's structure and ground state.", "r²SCAN+U can choose the wrong magnetic order, or give one to a crystal that really has none."], "caution": "Some of these results are doubtful; see the notes after them.", "structure": {"cell": {"a": 5.535, "b": 5.58, "c": 7.86, "alpha": 89.83, "beta": 89.7, "gamma": 90.24}, "sites": [["La", "2i", 0.0099, 0.4554, 0.7628], ["La", "2i", 0.4953, 0.9643, 0.7624], ["Co", "1a", 0, 0, 0], ["Co", "1b", 0, 0, 0.5], ["Co", "1e", 0.5, 0.5, 0], ["Ru", "1h", 0.5, 0.5, 0.5], ["O", "2i", 0.077, 0.9836, 0.2435], ["O", "2i", 0.2206, 0.7041, 0.542], ["O", "2i", 0.2067, 0.7206, 0.9617], ["O", "2i", 0.2784, 0.208, 0.9622], ["O", "2i", 0.2983, 0.2189, 0.5443], ["O", "2i", 0.4242, 0.4867, 0.2584]], "relaxed_in": "r²SCAN+U (U = 2.3 eV on Co)", "starting_structure": "a guess, made by putting other elements into another crystal's structure, and relaxing or resizing it with learned potentials"}, "values": {"sites": {"La1": {"Vzz_1e21_V_per_m2": -10.6, "asymmetry": 0.54, "isotope": "139La", "quadrupole_coupling_size_MHz": 52.8, "highest_NQR_line_MHz": 11.0}, "La2": {"Vzz_1e21_V_per_m2": -11.9, "asymmetry": 0.53, "isotope": "139La", "quadrupole_coupling_size_MHz": 59.3, "highest_NQR_line_MHz": 12.3}, "Co1": {"Vzz_1e21_V_per_m2": -1.92, "asymmetry": 0.2, "Vzz_axis": "at 38° to its shortest bond (to O)", "isotope": "59Co", "quadrupole_coupling_size_MHz": 19.5, "highest_NQR_line_MHz": 4.16}, "Co2": {"Vzz_1e21_V_per_m2": 9.24, "asymmetry": 0.65, "Vzz_axis": "at 58° to its shortest bond (to O)", "isotope": "59Co", "quadrupole_coupling_size_MHz": 93.8, "highest_NQR_line_MHz": 19.2}, "Co3": {"Vzz_1e21_V_per_m2": 9.75, "asymmetry": 0.95, "Vzz_axis": "at 52° to its shortest bond (to O)", "isotope": "59Co", "quadrupole_coupling_size_MHz": 99.1, "highest_NQR_line_MHz": 19.2}, "Ru": {"Vzz_1e21_V_per_m2": 0.81, "asymmetry": 0.36, "isotope": "101Ru", "quadrupole_coupling_size_MHz": 9.04, "highest_NQR_line_MHz": 2.65}, "O1": {"Vzz_1e21_V_per_m2": 6.81, "asymmetry": 0.17, "isotope": "17O", "quadrupole_coupling_size_MHz": 4.22, "highest_NQR_line_MHz": 1.26}, "O2": {"Vzz_1e21_V_per_m2": 6.52, "asymmetry": 0.27, "isotope": "17O", "quadrupole_coupling_size_MHz": 4.04, "highest_NQR_line_MHz": 1.19}, "O3": {"Vzz_1e21_V_per_m2": 6.81, "asymmetry": 0.1, "isotope": "17O", "quadrupole_coupling_size_MHz": 4.22, "highest_NQR_line_MHz": 1.26}, "O4": {"Vzz_1e21_V_per_m2": 6.66, "asymmetry": 0.14, "isotope": "17O", "quadrupole_coupling_size_MHz": 4.12, "highest_NQR_line_MHz": 1.23}, "O5": {"Vzz_1e21_V_per_m2": 6.54, "asymmetry": 0.22, "isotope": "17O", "quadrupole_coupling_size_MHz": 4.05, "highest_NQR_line_MHz": 1.2}, "O6": {"Vzz_1e21_V_per_m2": 6.61, "asymmetry": 0.16, "isotope": "17O", "quadrupole_coupling_size_MHz": 4.09, "highest_NQR_line_MHz": 1.22}}}, "ground_state": {"method": "r²SCAN+U", "program": "dft", "energy_above_hull_meV_per_atom": 0, "magnetic_order": "ferromagnetic", "kind_of_order_is_decided_in_this_method": false}, "notes_on_the_results": {"notes": ["By Löwdin's projections, Co1's d orbitals hold 7.23 electrons, and dxy + dx²−y² − (dxz + dyz)/2 − dz² is −0.07, with z along the axis of Vzz; Co2's d orbitals hold 7.20 electrons, and dxy + dx²−y² − (dxz + dyz)/2 − dz² is +0.34, with z along the axis of Vzz; Co3's d orbitals hold 7.22 electrons, and dxy + dx²−y² − (dxz + dyz)/2 − dz² is +0.38, with z along the axis of Vzz. These counts move charge from anions to cations, so they compare only between sites with like neighbours, and to about 0.03 electron. A positive imbalance makes Vzz more positive, but uneven p orbitals, which aren't counted, often outweigh it.", "Where the asymmetry is near 1, Vzz's sign and axis say little.", "The remaining notes are on the crystal's structure and ground state.", "The magnetic order is undecided, since the lowest states are too close to rank with confidence.", "The gap depends on the order: in r²SCAN+U and on the same k-points, another state, with opposed spins and no net moment, has a gap that is 0.14 eV wider.", "The electrons with a U may settle in several states, and this is the lowest that a search found in this cell.", "The crystal has moments on Ru, which has no U, and in our tests on such compounds the gap in r²SCAN+U was typically a third of HSE06's.", "The ground state leaves out spin–orbit coupling, which is strong on Ru, and can change or remove the moments, and with them the order and any gap."]}, "run_times": {"this_property": ["r²SCAN+U single point with electric field gradients (20 atoms, 192 k-points, spin-polarised): 2.0 min on 16 vCPUs (AMD EPYC).", "r²SCAN+U single point (20 atoms, 192 k-points, spin-polarised): 2.5 min on 16 vCPUs (AMD EPYC).", "Together these used 73 vCPU-minutes."]}}